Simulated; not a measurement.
{"formula": "CoNi2B", "space_group": "Cmcm", "property": "electric field gradients and quadrupole couplings", "method": {"name": "r²SCAN", "program": "our DFT code", "known_error": "In our tests on 74 crystals, none a known magnet or with a U, 83 quadrupole couplings lay typically 10% from the measured ones, but small ones can be far off, and in four salts with nearly degenerate d orbitals Fe's Mössbauer splittings were mostly 1.6 to 3 times too large."}, "notes": ["The gradients are for atoms at rest. Vzz is the tensor's principal value of largest size. A coupling is the size of eQVzz/h, for the isotope's tabulated quadrupole moment Q (Stone, IAEA, INDC(NDS)-0833, 2021).", "The gradient at Ni is less sure than the known error says. In our repeats of gradients over 0.3 × 10²¹ V/m² that passed our other checks, our DFT code's and VASP's sizes differed by over a quarter at 17 of 48 sites of Ni and 12 of 44 of Ir, against 4% of all others.", "The gradients are those of the magnetic state, whose order, uneven filling of the orbitals or slight distortion can give a site a gradient or an asymmetry that the structure's symmetry forbids. Where it makes a site's atoms differ, the largest is given. An NQR line leaves out the hyperfine field of that order, which would split it.", "The remaining notes are on the crystal's structure and ground state.", "r²SCAN puts the magnetic metals Cr, Fe and Co too low in energy beside many of their compounds, so one that has been made can seem unstable, most of all where that element is among its competing phases.", "r²SCAN can give a metal moments that are too large, or that the real one lacks, and can choose the wrong order."], "caution": "Some of these results are doubtful; see the notes after them.", "structure": {"cell": {"a": 2.788, "b": 8.111, "c": 6.545}, "sites": [["Co", "4c", 0, 0.0726, 0.25], ["Ni", "8f", 0, 0.3608, 0.0638], ["B", "4c", 0, 0.7616, 0.25]], "relaxed_in": "r²SCAN", "starting_structure": "a calculated one from the Alexandria database"}, "values": {"sites": {"Co": {"Vzz_1e21_V_per_m2": 1.2, "asymmetry": 0.2, "isotope": "59Co", "quadrupole_coupling_size_MHz": 12.2, "highest_NQR_line_MHz": 2.6}, "Ni": {"Vzz_1e21_V_per_m2": -2.1, "asymmetry": 0.8, "isotope": "61Ni", "quadrupole_coupling_size_MHz": 8.24, "highest_NQR_line_MHz": 4.54}, "B": {"Vzz_1e21_V_per_m2": -0.21, "asymmetry": 0.93, "Vzz_axis": "along a", "isotope": "11B", "quadrupole_coupling_size_MHz": 0.204, "highest_NQR_line_MHz": 0.116}}}, "ground_state": {"method": "r²SCAN", "program": "our DFT code", "energy_above_hull_meV_per_atom": 71, "magnetic_order": "ferromagnetic"}, "notes_on_the_results": {"notes": ["By Löwdin's projections, B's p orbital along the axis of Vzz holds 0.94 electrons, and the two across it 0.99 each on average. These counts move charge from anions to cations, so they compare only between sites with like neighbours, and to about 0.03 electron. In our tests an imbalance of under 0.2 electron followed the gradient poorly.", "At Co and Ni, a coarser mesh of k-points may change the gradient by up to a quarter, or by 0.04 × 10²¹ V/m² where it is small.", "Where the asymmetry is near 1, Vzz's sign and axis say little."]}, "run_times": {"this_property": ["Our DFT code, r²SCAN single point with electric field gradients, 2 runs (8 atoms, spin-polarised): 58 s (2,520 k-points) and 2.0 min (5,292 k-points) on 16 vCPUs (Intel Xeon).", "Our DFT code, r²SCAN single point (8 atoms, 1,200 k-points, spin-polarised): 58 s on 16 vCPUs (Intel Xeon).", "Together these used 62 vCPU-minutes."]}}